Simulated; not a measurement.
{"subject": "A step of wet etching: the Si–Si bond of SiH(SiH₃)F–SiH₃, attacked in water by H₂O₂ with F⁻, as an oxidant, with 3 further water molecules", "context": "The cluster is a free molecule that stands for one site of silicon, with no lattice to hold it. The etchant is met in buffered HF with H₂O₂. Clusters and etchants are crossed systematically, so this needn't be a workable etch, and one step's rate isn't a film's etch rate.", "cluster_smiles": "F[SiH:1]([SiH3])[SiH3:2]", "etchant_smiles": "[OH:3][OH:4].[F-]", "numbered_atoms": "1 is the centre, 2 leaves it, and 3 or an atom like it attacks, and parts from 4. Protons on N, O, S and halogens are free to move, so the names are of the starting forms.", "total_charge": -1, "method": {"search": "A learned potential (OrbMol-v2), with a correction for the solvent that we fitted to DFT, searched at random for the complexes, intermediates and saddles, with protons passing directly or by way of the other molecules. It kept only paths on which the named etchant breaks the named bond, though a water may bind the centre too, and which leave the cluster's other bonds whole. So an attack by another of the molecules, on another bond or on a capping group may be faster. Most of that search ran on a quicker network that we taught to copy the potential, which then refined the lowest. All structures are closed shells, so no path by way of radicals, or of the solid's own electrons and holes, was searched.", "structures_and_vibrations": "B3LYP-D4 in PySCF, in a C-PCM continuum of water with SMD's radii (but at least 2 Å for metals), then converged the lowest candidates, followed each saddle downhill to both its ends by relaxations in short steps, and gave the vibrations, by differences of its forces. Its basis is def2-SVP on H to F, and def2-TZVP on heavier atoms without the main groups' f functions, with diffuse functions on N, chalcogens and halogens. Every structure, vibration and energy here is from DFT or beyond. ", "energies": "Final energies are single points by PySCF, in the def2-TZVPD basis with density fitting, in SMD's continuum of water at 25 °C, with SMD18's radii for Br and I and at least 2 Å for each metal. Elements past Kr have def2's scalar-relativistic core potentials, and there is no other relativity, no spin–orbit coupling and no counterpoise correction. The second continuum is C-PCM, with 1.2 times the van der Waals radii (1.32 Å for H, and at least 2.4 Å for metals) and no surface tensions. The values in a vacuum are on the same structures. There most ions with two or more negative charges don't bind their last electrons, which only the basis holds in. CCSD(T) is a composite estimate of its basis limit in a vacuum, with ωB97M-V's solvation energy added: Hartree–Fock in quadruple zeta, MP2's correlation extrapolated from triple and quadruple zeta (both by PySCF), and Psi4's DLPNO-CCSD(T) less its local MP2 in triple zeta, with its normal cut-offs, but for a tight one on pairs and looser ones on triples. The bases are jun-cc-pV(n+d)Z for H, B to F and Al to Cl, cc-pwCVnZ for the d block, and aug-cc-pwCVnZ less its highest diffuse shell for the heavier p block, with core potentials from Cu on. The d block's outer cores and the heavier p block's d shells are correlated, and other cores are frozen. On 14 small reactions of ours, the local approximation was 0.014 eV (0.6% of their mean size) from canonical CCSD(T) on average, and at most 0.04 eV (3%), and bound every complex a little too weakly.", "charges_and_bond_orders": "Charges, Wiberg's bond orders (both in intrinsic atomic orbitals) and frontier levels are ωB97M-V's in SMD. Atoms are numbered by their lines in that point's own structure, and angles are in degrees.", "free_energies": "A free energy adds to each method's energy the zero-point and thermal terms of a rigid rotor and harmonic oscillator, with Grimme's free-rotor entropy for soft modes, at 1 mol/L. Each state is the lowest arrangement that was found for it, with no symmetry number or entropy of conformers, so values are for one bond. Changes of conformer and of hydrogen bonds, the moves of protons away from an intermediate's centre or within the reactants' and products' complexes, and a metal's uptake of water are all taken to be fast.", "barriers_and_rates": "The barrier is the largest rise in free energy along the path, from the separate reactants, their complex, or any intermediate that is reached before that rise's top. B3LYP-D4, with estimated thermal terms, judges which minima off the path are so reached. But where such a minimum seemed deep enough to raise the barrier, and its way in lay within about 30 kJ/mol of that top, ωB97M-V at 25 °C settles it for all methods. Every method's barrier is along the path that is lowest by ωB97M-V, which needn't be its own lowest. Rates are Eyring's, with no tunnelling or recrossing. The continuum is that of pure water at 25 °C at every temperature, which is a rough stand-in for a hot or concentrated bath, and its own entropy is counted in the energy. Bringing molecules together costs a gas's entropy here, so a barrier from the separate reactants probably grows too fast with temperature, by roughly 15 kJ/mol in 100 K, and these rates give no reliable activation energy."}, "known_errors": "These calculations missed their check against measurements, in every method. On 31 measured rates of molecules in water, ωB97M-V's barriers are 13 kJ/mol (17%) off on average, which is over a hundredfold in rate. It orders 49 of 53 clearly different pairs of molecules' rates rightly, but its differences are about as far off as the measured ones are large. Against 19 etch rates of Si, Ge and their compounds, each taken as one site's barrier, it's 27 kJ/mol (30%) off, and orders only 16 of 21 clear pairs rightly, so it doesn't predict selectivities. Its 22 activation energies are 30 kJ/mol (51%) too low on average. No molecule tested an oxidation, fluoride's attack on Si, or any bond of Si or Ge but Si–O, and nothing tested HfO₂, ZrO₂, a low-k film or any III–V compound but AlN. For Si–Si and Si–H bonds, ωB97M-V's barriers are 4 kJ/mol (5%) off on average against five etch rates of silicon, in baths with no oxidant. In our oxidations by peroxides, ωB97M-V is on average 14 kJ/mol (about 12% of the barrier) above CCSD(T) at 100 highest saddles whose O–O is over 1.7 Å, by up to 49, but on average level with it at 292 shorter ones. So a barrier with a long O–O is probably too high, and its choice between two mechanisms with unlike O–O lengths is unreliable. The products' complex is the lowest oxidised form that was found, which may lie further steps beyond the last saddle. In our own tests, three new searches in place of the one, with an earlier and less thorough way of following them up, moved 102 barriers by 4 kJ/mol (6%) on average, 13 of them by over 10, and by at most 26. Converging and vibrating the structures again in a triple-zeta basis on every atom moved 21 smaller cases' barriers by 1.2 kJ/mol (1.4%) on average, and by at most 4. The forces leave out the grid's response. Adding it, on a finer grid, moved 34 structures' free energies by 0.3 kJ/mol on average (0.4% of a typical barrier), and by at most 3.", "separate_reactants": {"about": "The zero of every level is the cluster alone at 1 mol/L, and the etchant together with its waters at 1 mol/L, each in the continuum. That leaves out the coming together of F⁻ and H₂O₂ from a dilute bath, whose free energy is −6 kJ/mol by ωB97M-V at 1 mol/L, from three waters round each. The etchant's waters are arranged as in a further search, for forms with fewer hydrogen bonds, whose softer vibrations lower the free energy. ", "cluster": {"centre": "Si2", "centre's_charge": 0.74, "centre's_neighbours": [{"atoms": "Si2–Si4", "group": "SiH₃, which leaves", "length_ang": 2.352, "bond_order": 0.97, "charge": 0.37}, {"atoms": "Si2–F1", "group": "F", "length_ang": 1.648, "bond_order": 0.59, "charge": -0.6, "hydrogen_bonds_accepted": 0, "angle_from_the_leaving_atom": 108}, {"atoms": "Si2–Si3", "group": "SiH₃", "length_ang": 2.352, "bond_order": 0.97, "charge": 0.37, "angle_from_the_leaving_atom": 114}, {"atoms": "Si2–H5", "group": "H", "length_ang": 1.486, "bond_order": 0.92, "charge": -0.14, "angle_from_the_leaving_atom": 110}], "highest_filled_eV": -9.706, "lowest_empty_eV": 0.716}, "etchant_with_its_waters": {"molecules": "H₂O₂ + F⁻ + 3 H₂O", "highest_filled_eV": -10.671, "imaginary_modes_counted_as_real_per_cm": ["10i"]}}, "mechanism": "oxidation in several steps", "lowest_path_found": [{"point": "the reactants' complex", "molecules": "Si₃H₇F + H₂O₂ + F⁻ + 3 H₂O", "free_energy_at_25_C_kJ_per_mol": {"ωB97M-V": 28.7, "PBE0-D3(BJ)": 30.2, "r²SCAN-D4": 26.5, "LC-ωPBE-D3(BJ)": 32.6, "CCSD(T)": 38.1, "ωB97M-V in C-PCM": 24.8}, "energy_without_thermal_terms_by_ωB97M-V_kJ_per_mol": -45.8, "centre": "Si2", "centre's_charge": 0.72, "centre's_neighbours": [{"atoms": "Si2–Si4", "group": "SiH₃, which leaves", "length_ang": 2.346, "bond_order": 0.97, "charge": 0.38}, {"atoms": "Si2–F1", "group": "F", "length_ang": 1.672, "bond_order": 0.55, "charge": -0.62, "hydrogen_bonds_accepted": 0, "angle_from_the_leaving_atom": 105}, {"atoms": "Si2–Si3", "group": "SiH₃", "length_ang": 2.351, "bond_order": 0.97, "charge": 0.36, "angle_from_the_leaving_atom": 116}, {"atoms": "Si2–H11", "group": "H", "length_ang": 1.48, "bond_order": 0.92, "charge": -0.15, "angle_from_the_leaving_atom": 114}]}, {"point": "held point 1", "what": "No lower saddle was found for this part, in which Si2–O6 forms and H19 moves from O6 to F7. In its place this is the structure relaxed with Si2–O6 held apart, from which DFT falls to the bonded side when it's let go.", "force_left_on_that_bond_eV_per_ang": 0.14, "free_energy_at_25_C_kJ_per_mol": {"ωB97M-V": 54.4, "PBE0-D3(BJ)": 54.3, "r²SCAN-D4": 48.6, "LC-ωPBE-D3(BJ)": 59.0, "CCSD(T)": 60.8, "ωB97M-V in C-PCM": 47.1}, "energy_without_thermal_terms_by_ωB97M-V_kJ_per_mol": -18.6, "centre": "Si2", "centre's_charge": 0.73, "centre's_neighbours": [{"atoms": "Si2–Si4", "group": "SiH₃, which leaves", "length_ang": 2.357, "bond_order": 0.97, "charge": 0.37}, {"atoms": "Si2–F1", "group": "F", "length_ang": 1.653, "bond_order": 0.59, "charge": -0.6, "hydrogen_bonds_accepted": 0, "angle_from_the_leaving_atom": 107}, {"atoms": "Si2–Si3", "group": "SiH₃", "length_ang": 2.354, "bond_order": 0.97, "charge": 0.37, "angle_from_the_leaving_atom": 115}, {"atoms": "Si2–O6", "group": "OH(O)", "length_ang": 3.365, "bond_order": 0, "charge": -0.43, "hydrogen_bonds_accepted": 1, "angle_from_the_leaving_atom": 68}, {"atoms": "Si2–H11", "group": "H", "length_ang": 1.485, "bond_order": 0.92, "charge": -0.14, "angle_from_the_leaving_atom": 112}]}, {"point": "intermediate 1", "what": "an adduct", "molecules": "Si₃H₈O₂F⁻ + HF + 3 H₂O", "free_energy_at_25_C_kJ_per_mol": {"ωB97M-V": 33.1, "PBE0-D3(BJ)": 35.5, "r²SCAN-D4": 25.8, "LC-ωPBE-D3(BJ)": 40.5, "CCSD(T)": 43.7, "ωB97M-V in C-PCM": 23.7}, "energy_without_thermal_terms_by_ωB97M-V_kJ_per_mol": -43.4, "centre": "Si2", "centre's_charge": 0.75, "centre's_neighbours": [{"atoms": "Si2–Si4", "group": "SiH₃, which leaves", "length_ang": 2.362, "bond_order": 0.94, "charge": 0.33}, {"atoms": "Si2–F1", "group": "F", "length_ang": 1.757, "bond_order": 0.43, "charge": -0.67, "hydrogen_bonds_accepted": 0, "angle_from_the_leaving_atom": 90}, {"atoms": "Si2–Si3", "group": "SiH₃", "length_ang": 2.352, "bond_order": 0.96, "charge": 0.34, "angle_from_the_leaving_atom": 120}, {"atoms": "Si2–O6", "group": "O(O)", "length_ang": 1.965, "bond_order": 0.37, "charge": -0.47, "hydrogen_bonds_accepted": 2, "angle_from_the_leaving_atom": 87}, {"atoms": "Si2–H11", "group": "H", "length_ang": 1.486, "bond_order": 0.91, "charge": -0.17, "angle_from_the_leaving_atom": 121}]}, {"point": "saddle 1", "what": "Between the two ends of its descents, Si4–O6 forms, Si2–Si4 breaks, O5–O6 breaks, H23 moves from O9 to O5, H24 moves from O10 to O9 and H25 moves from F7 to O10.", "unstable_mode_per_cm": "396i", "that_mode_mostly_changes": ["O5–O6", "Si4–O6"], "free_energy_at_25_C_kJ_per_mol": {"ωB97M-V": 66.5, "PBE0-D3(BJ)": 51.8, "r²SCAN-D4": 24.5, "LC-ωPBE-D3(BJ)": 87.7, "CCSD(T)": 62.0, "ωB97M-V in C-PCM": 54.8}, "energy_without_thermal_terms_by_ωB97M-V_kJ_per_mol": -2.3, "centre": "Si2", "centre's_charge": 0.92, "centre's_neighbours": [{"atoms": "Si2–Si4", "group": "SiH₃, which leaves", "length_ang": 2.471, "bond_order": 0.69, "charge": 0.29}, {"atoms": "Si2–F1", "group": "F", "length_ang": 1.758, "bond_order": 0.41, "charge": -0.61, "hydrogen_bonds_accepted": 1, "angle_from_the_leaving_atom": 164}, {"atoms": "Si2–Si3", "group": "SiH₃", "length_ang": 2.354, "bond_order": 0.93, "charge": 0.29, "angle_from_the_leaving_atom": 94}, {"atoms": "Si2–O6", "group": "O(O)", "length_ang": 1.713, "bond_order": 0.67, "charge": -0.58, "hydrogen_bonds_accepted": 0, "angle_from_the_leaving_atom": 72}, {"atoms": "Si2–H11", "group": "H", "length_ang": 1.495, "bond_order": 0.85, "charge": -0.2, "angle_from_the_leaving_atom": 94}], "other_changing_bonds": [{"atoms": "Si4–O6", "length_ang": 2.547, "bond_order": 0.14}, {"atoms": "O5–O6", "length_ang": 1.617, "bond_order": 0.81}, {"atoms": "F7–H25", "length_ang": 1.019, "bond_order": 0.54}, {"atoms": "O10–H25", "length_ang": 1.398, "bond_order": 0.28}]}, {"point": "the products' complex", "molecules": "Si₃H₇OF₂⁻ + 4 H₂O", "free_energy_at_25_C_kJ_per_mol": {"ωB97M-V": -520.9, "PBE0-D3(BJ)": -488.2, "r²SCAN-D4": -507.5, "LC-ωPBE-D3(BJ)": -501.1, "CCSD(T)": -522.0, "ωB97M-V in C-PCM": -527.8}, "energy_without_thermal_terms_by_ωB97M-V_kJ_per_mol": -605.9, "centre": "Si2", "centre's_charge": 1.27, "centre's_neighbours": [{"atoms": "Si2–Si4", "group": "SiH₃(O), which leaves", "length_ang": 3.055, "bond_order": 0, "charge": 1.01}, {"atoms": "Si2–F1", "group": "F", "length_ang": 1.797, "bond_order": 0.41, "charge": -0.64, "hydrogen_bonds_accepted": 1}, {"atoms": "Si2–Si3", "group": "SiH₃", "length_ang": 2.352, "bond_order": 0.92, "charge": 0.31}, {"atoms": "Si2–O6", "group": "O(Si)", "length_ang": 1.691, "bond_order": 0.66, "charge": -1.0, "hydrogen_bonds_accepted": 1}, {"atoms": "Si2–F7", "group": "F", "length_ang": 1.765, "bond_order": 0.43, "charge": -0.63, "hydrogen_bonds_accepted": 1}, {"atoms": "Si2–H11", "group": "H", "length_ang": 1.482, "bond_order": 0.86, "charge": -0.21}]}], "barrier": {"at_25_C_kJ_per_mol": {"ωB97M-V": 66.5, "PBE0-D3(BJ)": 54.3, "r²SCAN-D4": 48.6, "LC-ωPBE-D3(BJ)": 87.7, "CCSD(T)": 62.0, "ωB97M-V in C-PCM": 54.8}, "range_over_the_methods_kJ_per_mol": 39.1, "that_range_as_percent_of_ωB97M-V's_barrier": 59, "by_ωB97M-V_it_runs": "from the separate reactants to saddle 1", "its_parts_by_ωB97M-V_kJ_per_mol": {"energy_in_a_vacuum": -76.4, "the_continuum": 74.0, "zero_point_energy": 4.7, "thermal_enthalpy": -5.7, "minus_T_times_entropy": 69.7}, "the_same_rise_by_the_structures'_B3LYP-D4_kJ_per_mol": 57.4}, "rates": [{"celsius": 25, "barrier_by_ωB97M-V_kJ_per_mol": 66.5, "log10_of_the_rate_per_second_with_1_mol_per_L_of_etchant_with_its_parts_together": {"ωB97M-V": 1.1, "PBE0-D3(BJ)": 3.3, "r²SCAN-D4": 4.3, "LC-ωPBE-D3(BJ)": -2.6, "CCSD(T)": 1.9, "ωB97M-V in C-PCM": 3.2}}, {"celsius": 80, "barrier_by_ωB97M-V_kJ_per_mol": 78.8, "log10_of_the_rate_per_second_with_1_mol_per_L_of_etchant_with_its_parts_together": {"ωB97M-V": 1.2, "PBE0-D3(BJ)": 3.1, "r²SCAN-D4": 3.9, "LC-ωPBE-D3(BJ)": -1.9, "CCSD(T)": 1.9, "ωB97M-V in C-PCM": 2.9}}], "other_minima": [{"point": "intermediate 2", "what": "an adduct", "molecules": "Si₃H₇F₂⁻ + H₂O₂ + 3 H₂O", "free_energy_at_25_C_kJ_per_mol": {"ωB97M-V": 13.3, "PBE0-D3(BJ)": 19.2, "r²SCAN-D4": 13.4, "LC-ωPBE-D3(BJ)": 22.3, "CCSD(T)": 24.6, "ωB97M-V in C-PCM": 7.8}, "energy_without_thermal_terms_by_ωB97M-V_kJ_per_mol": -66.3, "centre": "Si2", "centre's_charge": 0.78, "centre's_neighbours": [{"atoms": "Si2–Si4", "group": "SiH₃, which leaves", "length_ang": 2.351, "bond_order": 0.96, "charge": 0.34}, {"atoms": "Si2–F1", "group": "F", "length_ang": 1.74, "bond_order": 0.45, "charge": -0.67, "hydrogen_bonds_accepted": 0, "angle_from_the_leaving_atom": 96}, {"atoms": "Si2–Si3", "group": "SiH₃", "length_ang": 2.349, "bond_order": 0.96, "charge": 0.35, "angle_from_the_leaving_atom": 120}, {"atoms": "Si2–F7", "group": "F", "length_ang": 1.959, "bond_order": 0.29, "charge": -0.63, "hydrogen_bonds_accepted": 2, "angle_from_the_leaving_atom": 84}, {"atoms": "Si2–H11", "group": "H", "length_ang": 1.485, "bond_order": 0.91, "charge": -0.17, "angle_from_the_leaving_atom": 119}]}], "ways_into_side_wells": [{"from": "the reactants' complex", "to": "intermediate 2", "point": "held point 2", "what": "No lower saddle was found for this part, in which Si2–F7 forms. In its place this is the structure relaxed with Si2–F7 held apart, from which DFT falls to the bonded side when it's let go.", "force_left_on_that_bond_eV_per_ang": 0.1, "free_energy_at_25_C_kJ_per_mol": {"ωB97M-V": 42.7, "PBE0-D3(BJ)": 41.9, "r²SCAN-D4": 39.1, "LC-ωPBE-D3(BJ)": 45.3, "CCSD(T)": 45.9, "ωB97M-V in C-PCM": 42.7}, "energy_without_thermal_terms_by_ωB97M-V_kJ_per_mol": -26.6, "centre": "Si2", "centre's_charge": 0.73, "centre's_neighbours": [{"atoms": "Si2–Si4", "group": "SiH₃, which leaves", "length_ang": 2.353, "bond_order": 0.97, "charge": 0.37}, {"atoms": "Si2–F1", "group": "F", "length_ang": 1.652, "bond_order": 0.59, "charge": -0.6, "hydrogen_bonds_accepted": 0, "angle_from_the_leaving_atom": 106}, {"atoms": "Si2–Si3", "group": "SiH₃", "length_ang": 2.36, "bond_order": 0.97, "charge": 0.38, "angle_from_the_leaving_atom": 117}, {"atoms": "Si2–F7", "group": "F", "length_ang": 3.677, "bond_order": 0, "charge": -0.67, "hydrogen_bonds_accepted": 3, "angle_from_the_leaving_atom": 78}, {"atoms": "Si2–H11", "group": "H", "length_ang": 1.488, "bond_order": 0.92, "charge": -0.15, "angle_from_the_leaving_atom": 110}], "other_imaginary_modes_counted_as_real_per_cm": ["5i"]}], "net_reaction": {"about": "That bond's reaction with the neutral reagent, between separate molecules in the continuum with no explicit water, each at 1 mol/L but for water, which is pure. The path's own products may differ from these, as by taking up water. Against eight measured equilibria, ωB97M-V's net reactions are 28 kJ/mol (109%) too favourable for the four in which HF replaces a borate's OH, and 6 (47%) off on average for the rest.", "smiles": "F[SiH]([SiH3])[SiH3] + OO >> F[SiH]([SiH3])O[SiH3] + O", "free_energy_at_25_C_kJ_per_mol": {"ωB97M-V": -527.6, "PBE0-D3(BJ)": -500.8, "r²SCAN-D4": -515.2, "LC-ωPBE-D3(BJ)": -516.3, "CCSD(T)": -537.2, "ωB97M-V in C-PCM": -529.8}, "energy_without_thermal_terms_by_ωB97M-V_kJ_per_mol": -545.0}, "starts_in_the_search": 8063, "series": ["Si(SiH₃)–SiH₃, with H or F on the centre, in which what changes is the number of F groups on the centre", "SiH(SiH₃)F–SiH₃ with each etchant"], "structures_ang": {"the separate cluster": ["F -0.343 1.756 -1.430", "Si 0.253 0.349 -0.811", "Si -1.535 -1.158 -0.560", "Si 1.355 0.847 1.206", "H 1.220 -0.153 -1.822", "H -0.989 -2.445 -0.057", "H -2.519 -0.628 0.420", "H -2.216 -1.387 -1.861", "H 1.949 -0.410 1.734", "H 0.391 1.387 2.200", "H 2.435 1.843 0.982"], "the reactants' complex": ["F -0.030 -0.202 3.832", "Si -0.391 0.112 2.231", "Si 1.596 -0.408 1.088", "Si -1.031 2.369 2.184", "O -2.371 -0.009 -0.523", "O -1.118 0.616 -0.193", "F 0.123 0.464 -2.345", "O -1.593 -2.578 -0.616", "O 2.395 1.734 -2.581", "O 0.268 -2.110 -2.544", "H -1.499 -0.838 1.985", "H 2.679 -0.691 2.070", "H 2.032 0.733 0.245", "H 1.433 -1.605 0.223", "H -0.862 2.989 3.530", "H -0.186 3.131 1.229", "H -2.456 2.519 1.792", "H -2.138 -0.981 -0.512", "H -0.593 0.580 -1.074", "H -0.873 -2.485 -1.294", "H -1.136 -2.803 0.208", "H 2.799 1.695 -1.702", "H 1.532 1.250 -2.476", "H 0.263 -1.111 -2.498", "H 1.157 -2.370 -2.258"], "held point 1": ["F 1.832 2.683 -3.354", "Si 1.118 1.556 -2.378", "Si -0.585 2.672 -1.198", "Si 2.813 0.641 -1.020", "O 0.472 -2.224 -0.245", "O -0.058 -0.889 -0.387", "F -2.472 -1.252 -0.708", "O -0.684 -3.039 2.069", "O -2.621 -1.104 1.879", "O -0.241 0.515 1.975", "H 0.552 0.550 -3.313", "H -1.324 3.573 -2.122", "H 0.002 3.490 -0.106", "H -1.534 1.691 -0.617", "H 3.050 -0.789 -1.340", "H 2.472 0.778 0.417", "H 4.072 1.393 -1.275", "H 0.112 -2.520 0.637", "H -1.064 -1.043 -0.583", "H -1.435 -2.390 2.090", "H -0.163 -2.845 2.863", "H -1.945 -0.417 2.053", "H -2.647 -1.155 0.880", "H 0.342 0.118 2.639", "H -0.062 0.008 1.146"], "intermediate 1": ["F -1.682 0.941 3.330", "Si -0.606 0.679 1.965", "Si -0.321 -1.597 2.487", "Si -2.313 1.337 0.471", "O 1.884 0.072 0.829", "O 0.554 0.459 0.395", "F 0.958 2.214 -1.151", "O 2.392 -1.976 -0.889", "O 0.359 0.875 -3.468", "O -0.114 -1.280 -1.743", "H 0.382 1.666 2.471", "H 0.133 -2.428 1.339", "H -1.609 -2.177 2.965", "H 0.659 -1.796 3.594", "H -3.509 0.476 0.694", "H -2.734 2.739 0.760", "H -1.980 1.264 -0.976", "H 2.099 -0.683 0.215", "H 0.770 1.447 -0.438", "H 3.077 -1.740 -1.533", "H 1.534 -1.853 -1.366", "H 0.560 1.455 -2.700", "H -0.441 1.253 -3.863", "H -0.011 -0.611 -2.458", "H -0.042 -0.737 -0.930"], "saddle 1": ["F 0.353 -0.141 1.938", "Si 1.127 1.163 1.050", "Si -0.806 1.942 -0.043", "Si 2.675 2.511 -0.326", "O 1.956 -1.515 0.396", "O 2.184 0.079 0.248", "F -3.006 -4.084 -1.356", "O -2.079 -1.391 1.773", "O 0.341 -1.591 -1.807", "O -2.197 -1.850 -0.912", "H 1.473 1.878 2.316", "H -0.852 1.389 -1.425", "H -2.098 1.598 0.617", "H -0.752 3.426 -0.169", "H 2.394 3.956 -0.036", "H 2.511 2.360 -1.803", "H 4.130 2.331 -0.043", "H 1.351 -1.524 1.165", "H -2.170 -1.672 0.063", "H -2.763 -0.763 2.053", "H -1.234 -0.911 1.896", "H 0.436 -0.701 -2.180", "H 0.943 -1.599 -1.020", "H -1.261 -1.742 -1.233", "H -2.655 -3.147 -1.162"], "the products' complex": ["F 1.922 0.211 0.903", "Si 0.553 -0.900 0.557", "Si 2.025 -2.682 0.993", "Si 1.577 0.377 -2.022", "O -2.099 0.880 -1.320", "O 0.454 -0.320 -1.027", "F -0.804 -1.994 0.280", "O 1.128 2.848 1.257", "O -1.572 2.867 0.498", "O -3.385 -1.234 -0.024", "H -0.255 -0.171 1.563", "H 1.477 -4.030 0.672", "H 3.291 -2.526 0.223", "H 2.406 -2.700 2.436", "H 1.024 0.309 -3.396", "H 2.860 -0.364 -1.974", "H 1.812 1.798 -1.674", "H -2.690 0.221 -0.892", "H -1.228 0.431 -1.319", "H 0.185 2.824 0.977", "H 1.443 1.930 1.141", "H -2.095 2.661 1.287", "H -1.794 2.146 -0.146", "H -2.482 -1.574 0.165", "H -3.753 -1.008 0.843"], "intermediate 2": ["F 2.071 0.754 3.594", "Si 0.962 0.395 2.302", "Si -0.173 2.451 2.335", "Si 2.592 -0.006 0.657", "O 0.347 -1.149 -2.866", "O -0.824 -1.960 -2.631", "F -0.305 -0.029 0.869", "O -0.555 -2.512 -0.042", "O -0.541 1.055 -1.586", "O -2.894 -0.073 -2.621", "H 0.366 -0.768 3.008", "H -1.631 2.259 2.579", "H -0.045 3.141 1.020", "H 0.325 3.398 3.374", "H 3.991 0.140 1.151", "H 2.465 -1.382 0.097", "H 2.430 0.937 -0.485", "H 0.098 -0.281 -2.433", "H -0.455 -1.608 0.347", "H -3.580 -0.330 -1.986", "H 0.286 -2.957 0.141", "H -0.467 0.737 -0.657", "H -1.469 0.863 -1.842", "H -0.716 -2.236 -1.672", "H -2.278 -0.841 -2.654"], "held point 2": ["F -0.390 -1.200 4.124", "Si -0.685 -1.005 2.510", "Si -0.080 1.210 1.967", "Si 0.480 -2.731 1.413", "O -0.983 2.269 -2.251", "O -0.050 3.115 -1.540", "F -0.856 0.066 -1.003", "O 2.295 2.019 -2.314", "O -2.959 -1.437 -0.723", "O 1.654 -0.406 -1.293", "H -2.152 -1.204 2.363", "H -1.211 1.937 1.345", "H 1.113 1.259 1.091", "H 0.260 1.888 3.250", "H 1.942 -2.471 1.439", "H 0.022 -2.853 0.009", "H 0.215 -4.013 2.121", "H -0.960 1.405 -1.724", "H 0.834 2.777 -1.857", "H 2.367 1.952 -3.279", "H 2.123 1.091 -2.002", "H -2.153 -0.857 -0.798", "H -3.240 -1.357 0.200", "H 0.668 -0.285 -1.167", "H 1.746 -1.169 -1.883"]}, "run_times": ["search by a learned potential (OrbMol-v2) plus a model of solvation (25 atoms): 819 s on 32 vCPUs (AMD EPYC).", "convergence of saddles, with the descents to their ends, by B3LYP-D4 in C-PCM water, in PySCF, 3 runs (25 atoms): 404 to 2,315 s each on 8 vCPUs (Intel Xeon).", "relaxation of the lowest candidates by B3LYP-D4 in C-PCM water, in PySCF, 4 runs (25 atoms): 452 to 540 s each on 8 vCPUs (AMD EPYC, Intel Xeon).", "vibrations by B3LYP-D4 in C-PCM water, in PySCF, 7 runs (25 atoms): 820 to 1,100 s each on 16 vCPUs (AMD EPYC, Intel Xeon).", "def2-TZVPD single points in PySCF, in four functionals in SMD water, and in ωB97M-V also in C-PCM and a vacuum, 12 runs (3 to 25 atoms): 18 to 1,045 s each on 4 vCPUs (AMD EPYC, Intel Xeon).", "search by a learned potential (OrbMol-v2) plus a model of solvation, 4 runs (11 to 14 atoms): 21 to 355 s each on 16 vCPUs (AMD EPYC, Intel Xeon).", "relaxation of the lowest candidates by B3LYP-D4 in C-PCM water, in PySCF, 5 runs (3 to 14 atoms): 17 to 185 s each on 4 vCPUs (AMD EPYC).", "vibrations by B3LYP-D4 in C-PCM water, in PySCF, 5 runs (3 to 14 atoms): 7 to 247 s each on 4 vCPUs (AMD EPYC).", "search by a learned potential (OrbMol-v2) plus a model of solvation, 2 runs (3 to 4 atoms): 10 to 60 s each on 4 vCPUs (AMD EPYC)."]}